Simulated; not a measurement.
{"formula": "SrNiCuSi2", "space_group": "I-4m2", "property": "optical response and colour of a metal", "method": {"name": "r²SCAN", "program": "dft", "known_error": "In our tests on 21 metals, its reflectance near 633 nm missed the measured one by 4 percentage points in the median, but by 19 to 28 in copper, TiN and AuAl₂, and in an earlier test by 38 in VN."}, "notes": ["The spectrum is that of independent particles, without local fields or spin–orbit coupling. The free electrons' damping isn't calculated, but taken as 0.1 eV. The transitions between bands are smeared by 0.1 eV, and their lifetimes, which would smooth peaks and dips, are left out.", "A reflectance is a flat surface's at normal incidence, and the colour is that of its mirror reflection in daylight. They and ε are means over polarisations. The film is free-standing and has that mean ε, and the sunlight is AM1.5G. The sphere is far smaller than the wavelength, and a value for a range is a mean over photon energy. The dip is the lowest clear local minimum from 390 to 750 nm, and its place is only rough.", "r²SCAN puts the filled d bands of Cu too high, so any transitions from them begin too low, in a true metal by some tenths of an eV.", "The lowest plasmon is taken as the first energy at which ε₁ rises through zero with an ε₂ under 2, or under 5 if that zero is sharp. The strongest peak of energy loss can lie far higher. Over 8 eV ε₁ often grazes zero, so the plasmon can be many eV wide, and another zero could have counted. Its energy hasn't been tested against measurement."], "structure": {"cell": {"a": 4.13, "c": 9.855}, "sites": [["Sr", "2a", 0, 0, 0], ["Ni", "2c", 0, 0.5, 0.25], ["Cu", "2d", 0, 0.5, 0.75], ["Si", "4e", 0, 0, 0.3676]], "relaxed_in": "r²SCAN", "starting_structure": "a calculated one from the Alexandria database"}, "values": {"unscreened_plasma_energy_of_free_electrons_eV": 5.45, "least_unscreened_plasma_energy_over_polarisations_eV": 5.25, "polarisation_of_plasmon_and_onset": "along c", "lowest_plasmon_eV": 14.81, "interband_onset_eV": null, "reflectance_percent": {"450 nm": 40, "550 nm": 34, "633 nm": 39, "650 nm": 41}, "permittivity_at_633_nm": {"ε1": -0.12, "ε2": 7.4}, "dip_in_reflectance": {"wavelength_nm": 530, "reflectance_percent": 33}, "interband_ε2": {"0.5 eV": 31, "0.75 eV": 23, "1 eV": 14, "1.25 eV": 12, "1.5 eV": 10, "2 eV": 7.4, "3 eV": 12, "5 eV": 7.5}, "plasmonic_quality_−ε1/ε2_at_633_nm": 0.02, "colour_CIELAB": {"L*": 66, "a*": 7, "b*": -5, "C*": 8}, "sunlight_absorbed_by_an_opaque_piece_percent": 42, "daylight_through_a_10_nm_film_percent": 47, "width_of_hyperbolic_range_eV": 0.0, "absorption_of_a_small_sphere_in_water_um2_per_um3": {"400 to 700 nm": 21, "700 to 1350 nm": 9.4}, "mean_interband_ε2_from_800_to_2500_nm": 17}, "ground_state": {"method": "r²SCAN", "program": "dft", "energy_above_hull_meV_per_atom": 57, "magnetic_order": "none"}, "notes_on_the_results": {"notes": ["The free electrons' plasma energy is 5.45 eV (5.2 across c and 5.8 along c). The plasmon is given for light polarised along c, where the crystal conducts best. That polarisation's ε₁ first rises through zero at 2.11 eV, but with an ε₂ of 5.2 that is too damped to count as a plasmon. The lowest zero that is sharp, or has little loss, is the plasmon at 14.81 eV.", "Up to 8 eV, the mean ε₂ of the transitions between bands has a local peak of 12 at 2.9 eV. For light polarised along c, the ε₂ of the transitions between bands is already over 1 at 0.3 eV, the lowest energy that is looked at, so no onset is given. A clear window, in which it stays under 1 just above the plasmon, is looked for only where the plasmon lies under 5 eV.", "At 633 nm, by axis, ε is 1.1 + 8.3i across c and −2.5 + 5.5i along c. Depending on the polarisation, it reflects 37% across c and 45% along c, a contrast of 8 points.", "Between 0.5 and 5 eV, a small sphere of it in water absorbs with its most prominent peak at 1.82 eV, where its cross-section for each volume is 27 μm² per μm³ and ε is −4.6 + 5.9i for the polarisation that absorbs most. By 5 eV that cross-section has risen further, to 59. The sphere's plasmon needs ε₁ near −3.5 and a small ε₂.", "From 3.01 eV to 3.54 eV, ε₁ is negative for one polarisation and positive for another, and that is the widest of several such stretches. But to count as hyperbolic it has to be larger in size than ε₂ in both, and no such range is 0.05 eV wide. Within that stretch it comes nearest at 3.36 eV, where ε is 1.0 + 11i across c and −1.1 + 9.6i along c."]}, "run_times": {"this_property": ["r²SCAN single point with independent-particle optics (5 atoms, 864 k-points, 65 bands, k·p interpolation between the k-points): 53 s on 4 vCPUs (AMD EPYC)."]}}